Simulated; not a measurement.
{"formula": "Au3TaSe4", "space_group": "P-43m", "property": "lattice thermal conductivity", "of": {"temperature_K": 300}, "method": {"name": "the phonons' Boltzmann equation by relaxation times, with three-phonon and isotope scattering, and wave-like tunnelling between branches, on forces from r²SCAN+rVV10", "program": "The DFT code and phono3py 4.13, with our own scripts for the force constants", "known_error": "In our tests near 300 K, some in PBEsol, crystals that were too anharmonic for this method or had imaginary modes came out at 0.3 to 4 times the measured value."}, "notes": ["The crystal is taken as perfectly ordered, and any mixing of its elements on one kind of site, as in a solid solution, would usually lower the conductivity, and greatly if their masses differ widely.", "The values leave out spin–orbit coupling."], "caution": "Some of these results are doubtful; see the notes after them.", "values": {"conductivity_W_per_m_K": null}, "structure": {"cell": {"a": 6.012}, "sites": [["Au", "3c", 0, 0.5, 0.5], ["Ta", "1b", 0.5, 0.5, 0.5], ["Se", "4e", 0.259, 0.259, 0.259]], "relaxed_in": "r²SCAN+rVV10", "starting_structure": "a guess, made by putting other elements into another crystal's structure, and relaxing or resizing it with learned potentials"}, "ground_state": {"method": "r²SCAN+rVV10", "program": "dft", "energy_above_hull_meV_per_atom": 112, "magnetic_order": "none"}, "notes_on_the_results": {"notes": ["The conductivity isn't settled, since the fitted force constants give imaginary phonons, among them one of 4i cm⁻¹ at M (in the Brillouin zone of P-43m), with 82% of its kinetic energy on Au and 18% on Se, which may be the fit's error or a real instability.", "With the imaginary modes simply left out, phono3py gives 0.72 W/(m K) at 300 K, as a mean over directions. That is by relaxation times and tunnelling, and without four-phonon scattering. It may be far off, and counts as no value. In our test in DFT, five real crystals with modes of up to 110i cm⁻¹ came out at 0.3 to 1.9 times their measured conductivities.", "Its harmonic spectrum, by frozen waves, leaves it unsettled whether any mode is imaginary. The lowest came out at 5i cm⁻¹ at M.", "The remaining notes are on the crystal's structure and ground state.", "At its size, the gap in r²SCAN+rVV10 is typically 20 to 40% too narrow, by our tests, and can be under half the real one."]}, "run_times": {"this_property": ["Drawing of randomly displaced supercells: 1 s on 4 vCPUs (AMD EPYC).", "r²SCAN+rVV10 single point, 66 runs: from 8 s (32 atoms, 2×2×2 k-mesh) to 78 s (40 atoms, 18 k-points) on 16 vCPUs (Intel Xeon), summing to 22 min.", "r²SCAN+rVV10 single point, 16 runs: from 19 s (24 atoms, 2×2×2 k-mesh) to 35 s (32 atoms, 6 k-points) on 4 vCPUs (Intel Xeon), summing to 7.9 min.", "r²SCAN DFPT permittivity and Born charges with their ground state (8 atoms, 5×5×5 k-mesh, 7×7×7 k-mesh for the density and further k-points of its own for the field's response): 1.8 min on 4 vCPUs (Intel Xeon).", "phono3py, harmonic phonons, after a fit of force constants to given forces (8 atoms, 1,331 q-points): 8 s on 16 vCPUs (AMD EPYC).", "phono3py, phonon Boltzmann transport by relaxation times with three-phonon scattering, after a fit of force constants to given forces (8 atoms, 1,331 q-points): 34 s on 16 vCPUs (AMD EPYC).", "Together these used 6.8 vCPU-hours."]}}